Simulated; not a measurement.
{"material": "amorphous SiO₂/largely crystalline HfO₂ with an oxide layer of 75% Dy and 25% Nb", "family": "dipole layers between amorphous silica and largely crystalline hafnia", "design": {"dopant": "Dy", "codopant": "Nb", "share": 25}, "added_cations_1e14_per_cm2": {"Dy": 5.44, "Nb": 1.81}, "method": "Learned potentials made this structure. NEP89 quenched the two films, and PET-MAD relaxed them, and then, with every mass set to 25 u, melted the middle of the stack at 5000 K, held it at 3200 K for 4.5 ps, cooled it to 1400 K in 9 ps and then to 100 K, and relaxed it. r²SCAN in our DFT code at 500 eV (PAW, Γ point, dipole correction) then relaxed it for up to 12 steps, towards 0.12 eV/Å. Atoms tagged 0 stayed where the potentials put them, and those tagged 2 moved as one body. The undoped stacks' and crystalline oxides' values were calculated beforehand in our DFT code, with the same PAW files. A threshold shift is the vacuum step of a blank, which is the same stack with a layer of HfO₂, less this stack's. The learned potential is poor for open 4f shells, so it melted Y in place of Dy, and only the DFT relaxation tells the two apart. There Dy is trivalent, with its 4f electrons held in the core, so their levels are left out of the gap.", "check_against_measurements": "This method missed its check: for six elements, differences between mean shifts were 0.32 V off, where 0.25 was allowed and predicting no change gives 0.44. That supports a large change's direction, and not its size. The other quantities are unchecked. Measured with Dy alone, in other stacks: about −0.25 V from a 1 nm cap, of which an unknown share reached the interface (Van Elshocht et al., Journal of Vacuum Science and Technology B 27, 209, 2009). No measured shift was compared for Nb.", "limits": "There is no silicon channel, gate metal or fixed charge, and the layer was put at the interface by hand. The potentials have no explicit long-range electrostatics. PET-MAD's energies favour large dipoles more than r²SCAN's do, so it probably exaggerates differences between layers. The slab's free faces can set its gap. The melt's height is fixed by an assumed volume for each oxide, which the added thickness mostly repeats.", "note": "This is one small glass. Its step scatters from glass to glass by 0.6 to 1.2 V, depending on the layer, so only the mean of many is a prediction. A state's shares are as our DFT code divides it among the atoms, and another division would give other shares.", "caution": "Some of these results are doubtful; see the notes after them.", "zero_of_the_shifts": "The blank only adds HfO₂ to HfO₂, which should shift nothing, yet its vacuum step lies 0.26 ± 0.05 V from that of the stack with no layer, for an unknown cause. So the zero of these shifts is unsure by about that much, and those from the blank were mostly more negative than the measured ones.", "threshold_shift_of_all_cells_V": {"mean": -0.32, "standard_error": 0.066, "cells": 128, "mean_from_the_stack_with_no_layer": -0.056}, "r2SCAN": {"vacuum_step_hafnia_less_silica_eV": -1.629, "slab_gap_eV": 3.893, "highest_filled_state_shares": {"O": 0.93, "Si": 0.01, "Hf": 0.0, "Dy": 0.05, "Nb": 0.0}, "lowest_empty_state_shares": {"O": 0.35, "Si": 0.0, "Hf": 0.07, "Dy": 0.05, "Nb": 0.53}, "threshold_shift_V": -0.031, "largest_force_left_eV_per_angstrom": 0.109, "dopants": {"Dy": {"effective_coordination_number": 4.58, "oxygen_bond_angstrom": 2.204, "share_of_its_oxygens_on_Si": 0.43, "share_of_its_oxygens_on_Hf": 0.46}, "Nb": {"effective_coordination_number": 4.13, "oxygen_bond_angstrom": 1.881, "share_of_its_oxygens_on_Si": 0.0, "share_of_its_oxygens_on_Hf": 0.67}}, "Si_O_Si_bridges": 44, "oxygens_on_one_Si": 8, "O_O_bonds": 0}, "structure_from_the_learned_potentials": {"cell_angstrom": [10.5, 10.5, 29.0], "elements": "O O O O O O Si O O O O Si O Si O O O O O O Si Si O O O Si O O Si Si O O Si O O O Si Si O O O Si O Si O Si O O O O O Si Si Si O O Si Si O Si O Si O Si O O O Si O O O Si O Hf Hf O O Hf O Hf Hf O O Hf O O Hf O O O O O Hf Hf Hf O O O O O O Hf O Hf O O O Hf O Hf O Hf Hf Hf O O Hf O O O O O O Hf O O O O O O O O Hf O O O Hf Hf O O Hf Hf O O O Dy O Dy Dy Dy O Nb O O O Nb O Dy O O O O Dy O O O", "tags": "0111001010010010101010111001010000101100101101000110011100100100110111011222112211222222211111112221222212221112211111212111122211211221212221111111111111111111111111", "positions_angstrom": [[5.513, 0.102, 5.519], [9.497, 0.533, 9.589], [10.09, 5.647, 12.014], [6.304, 7.477, 10.353], [1.048, 9.253, 6.283], [4.401, 6.578, 8.407], [4.381, 3.678, 9.703], [0.268, 1.223, 5.478], [4.708, 1.495, 13.899], [9.171, 1.807, 7.464], [7.974, 6.078, 5.35], [5.32, 2.997, 14.049], [6.774, 4.021, 6.328], [9.333, 6.546, 8.092], [9.219, 7.214, 19.956], [2.059, 8.61, 8.596], [8.272, 9.457, 11.184], [5.366, 3.629, 8.41], [9.173, 6.432, 9.706], [2.837, 3.448, 8.97], [5.077, 7.757, 9.348], [8.251, 4.642, 6.128], [4.157, 4.917, 10.793], [7.967, 6.993, 12.042], [0.402, 9.985, 18.225], [6.03, 10.327, 8.533], [4.247, 4.987, 6.365], [5.968, 0.004, 10.145], [10.263, 1.562, 8.616], [2.278, 8.511, 10.188], [8.074, 7.434, 7.537], [4.642, 2.486, 6.111], [9.298, 1.867, 5.844], [9.106, 3.44, 5.406], [1.42, 7.381, 10.934], [2.879, 0.58, 6.018], [6.954, 3.059, 11.393], [1.094, 5.887, 11.453], [4.71, 0.629, 7.992], [7.489, 8.835, 5.423], [5.839, 3.354, 15.513], [4.408, 0.924, 6.402], [0.603, 8.941, 13.311], [1.059, 10.202, 12.432], [7.22, 0.104, 7.48], [3.837, 5.235, 12.379], [5.75, 8.758, 8.296], [9.016, 5.047, 7.518], [2.831, 7.26, 6.462], [2.149, 2.755, 11.375], [1.965, 9.852, 11.057], [1.318, 0.357, 6.398], [1.547, 7.996, 7.189], [1.61, 3.432, 10.046], [2.199, 5.411, 12.564], [1.234, 5.002, 10.135], [7.268, 7.373, 6.103], [4.265, 6.544, 6.785], [6.19, 8.93, 12.634], [5.257, 3.793, 6.797], [1.049, 0.831, 7.935], [7.154, 8.313, 11.485], [5.643, 7.14, 6.143], [7.098, 10.354, 5.868], [5.492, 2.832, 10.702], [3.899, 8.342, 10.368], [0.276, 7.023, 7.471], [8.906, 0.444, 11.074], [4.612, 6.45, 12.996], [0.245, 2.836, 9.426], [8.124, 0.929, 5.206], [8.707, 5.848, 11.16], [5.702, 10.008, 20.146], [0.516, 1.918, 23.363], [0.517, 7.173, 23.362], [5.769, 3.072, 23.785], [4.088, 9.942, 18.038], [4.123, 0.868, 19.573], [9.27, 8.323, 23.786], [9.267, 9.758, 22.258], [0.499, 0.937, 19.606], [7.428, 9.795, 18.298], [2.261, 8.321, 23.788], [7.516, 7.175, 23.367], [7.516, 0.669, 21.777], [4.016, 0.669, 21.775], [2.266, 4.507, 22.265], [5.767, 8.322, 23.794], [9.267, 5.881, 23.735], [0.404, 2.095, 17.833], [5.845, 1.997, 19.592], [2.258, 5.127, 20.203], [3.82, 0.333, 15.737], [4.096, 5.772, 19.612], [7.47, 0.824, 19.698], [9.297, 4.668, 20.034], [7.52, 3.395, 21.97], [4.016, 5.92, 21.78], [0.52, 5.912, 21.782], [5.816, 4.697, 20.088], [0.518, 3.386, 21.973], [4.016, 7.171, 23.366], [5.764, 0.631, 23.732], [2.265, 9.756, 22.256], [7.784, 1.884, 17.666], [0.516, 8.636, 21.963], [2.269, 5.879, 23.736], [5.768, 4.512, 22.261], [2.314, 2.017, 19.512], [2.234, 8.925, 18.283], [0.036, 3.224, 13.744], [5.766, 9.76, 22.262], [9.27, 4.51, 22.264], [7.526, 6.015, 19.65], [3.789, 4.462, 18.05], [9.22, 2.009, 19.785], [2.32, 2.962, 17.649], [9.952, 6.92, 15.871], [2.264, 3.068, 23.793], [6.623, 3.236, 13.02], [4.017, 3.394, 21.976], [7.321, 6.114, 14.98], [2.548, 2.099, 15.775], [5.635, 8.588, 18.243], [4.088, 1.845, 17.679], [9.265, 0.628, 23.73], [4.017, 8.643, 21.977], [0.516, 0.662, 21.778], [7.601, 4.733, 18.042], [0.701, 7.52, 18.396], [7.515, 5.921, 21.782], [9.146, 4.189, 16.234], [9.316, 8.687, 18.556], [9.267, 3.07, 23.79], [5.765, 5.88, 23.734], [3.504, 7.465, 18.748], [7.517, 1.925, 23.359], [0.461, 5.922, 19.64], [7.516, 8.643, 21.976], [2.265, 0.626, 23.729], [4.015, 1.921, 23.361], [9.407, 3.427, 18.252], [2.29, 9.992, 20.05], [9.243, 9.984, 20.14], [5.865, 7.149, 19.604], [8.641, 3.366, 14.283], [5.916, 0.099, 16.122], [5.742, 3.361, 17.774], [5.554, 7.697, 14.415], [1.994, 2.725, 13.555], [10.202, 0.54, 12.062], [7.714, 0.448, 16.353], [9.021, 9.542, 16.344], [7.946, 1.763, 11.375], [0.621, 4.57, 18.158], [8.45, 6.001, 16.368], [8.253, 1.324, 14.874], [0.365, 8.832, 15.362], [5.398, 7.774, 16.553], [7.832, 4.431, 11.08], [2.252, 9.517, 16.3], [7.912, 7.239, 17.82], [4.496, 10.349, 12.265], [4.102, 3.928, 13.391], [2.169, 0.565, 13.234], [4.168, 9.47, 14.28]]}, "structure_after_r2SCAN": {"cell_angstrom": [10.5, 10.5, 29.0], "elements": "O O O O O O Si O O O O Si O Si O O O O O O Si Si O O O Si O O Si Si O O Si O O O Si Si O O O Si O Si O Si O O O O O Si Si Si O O Si Si O Si O Si O Si O O O Si O O O Si O Hf Hf O O Hf O Hf Hf O O Hf O O Hf O O O O O Hf Hf Hf O O O O O O Hf O Hf O O O Hf O Hf O Hf Hf Hf O O Hf O O O O O O Hf O O O O O O O O Hf O O O Hf Hf O O Hf Hf O O O Dy O Dy Dy Dy O Nb O O O Nb O Dy O O O O Dy O O O", "tags": "0111001010010010101010111001010000101100101101000110011100100100110111011222112211222222211111112221222212221112211111212111122211211221212221111111111111111111111111", "positions_angstrom": [[5.513, 0.102, 5.519], [9.505, 0.473, 9.516], [10.106, 5.67, 12.028], [6.34, 7.412, 10.294], [1.048, 9.253, 6.283], [4.401, 6.578, 8.407], [4.367, 3.643, 9.687], [0.268, 1.223, 5.478], [4.689, 1.413, 13.672], [9.171, 1.807, 7.464], [7.974, 6.078, 5.35], [5.329, 2.892, 13.906], [6.774, 4.021, 6.328], [9.333, 6.546, 8.092], [9.329, 7.077, 19.663], [2.059, 8.61, 8.596], [8.316, 9.389, 11.041], [5.366, 3.629, 8.41], [9.197, 6.428, 9.704], [2.837, 3.448, 8.97], [5.099, 7.734, 9.33], [8.251, 4.642, 6.128], [4.164, 4.88, 10.769], [7.973, 6.957, 12.013], [0.469, 9.837, 17.883], [6.03, 10.327, 8.533], [4.247, 4.987, 6.365], [5.972, 0.003, 10.14], [10.263, 1.562, 8.616], [2.312, 8.484, 10.178], [8.074, 7.434, 7.537], [4.642, 2.486, 6.111], [9.298, 1.867, 5.844], [9.106, 3.44, 5.406], [1.495, 7.313, 10.89], [2.879, 0.58, 6.018], [6.971, 3.013, 11.291], [1.117, 5.854, 11.474], [4.71, 0.629, 7.992], [7.489, 8.835, 5.423], [5.874, 3.172, 15.365], [4.408, 0.924, 6.402], [0.542, 8.78, 13.078], [1.04, 10.13, 12.38], [7.22, 0.104, 7.48], [3.851, 5.188, 12.35], [5.75, 8.758, 8.296], [9.016, 5.047, 7.518], [2.831, 7.26, 6.462], [2.303, 2.59, 11.294], [2.03, 9.835, 11.048], [1.318, 0.357, 6.398], [1.547, 7.996, 7.189], [1.639, 3.351, 10.065], [2.221, 5.37, 12.58], [1.238, 4.905, 10.211], [7.268, 7.373, 6.103], [4.265, 6.544, 6.785], [6.27, 8.94, 12.509], [5.257, 3.793, 6.797], [1.049, 0.831, 7.935], [7.211, 8.264, 11.392], [5.643, 7.14, 6.143], [7.098, 10.354, 5.868], [5.501, 2.78, 10.638], [3.944, 8.352, 10.354], [0.276, 7.023, 7.471], [8.925, 0.39, 10.995], [4.649, 6.415, 12.899], [0.241, 2.794, 9.48], [8.124, 0.929, 5.206], [8.742, 5.818, 11.147], [5.766, 9.856, 19.825], [0.61, 1.783, 23.041], [0.611, 7.038, 23.04], [5.863, 2.936, 23.463], [4.146, 9.852, 17.696], [4.202, 0.744, 19.275], [9.364, 8.187, 23.464], [9.361, 9.623, 21.936], [0.58, 0.78, 19.292], [7.508, 9.632, 17.996], [2.356, 8.185, 23.466], [7.61, 7.039, 23.045], [7.61, 0.533, 21.455], [4.11, 0.533, 21.453], [2.361, 4.372, 21.943], [5.861, 8.187, 23.472], [9.361, 5.745, 23.413], [0.5, 1.946, 17.561], [5.945, 1.845, 19.342], [2.356, 4.999, 19.878], [3.841, 0.181, 15.461], [4.2, 5.673, 19.312], [7.567, 0.679, 19.376], [9.401, 4.525, 19.72], [7.614, 3.26, 21.648], [4.111, 5.785, 21.458], [0.614, 5.776, 21.46], [5.906, 4.559, 19.748], [0.612, 3.25, 21.651], [4.11, 7.036, 23.044], [5.858, 0.495, 23.41], [2.36, 9.62, 21.934], [7.857, 1.708, 17.383], [0.61, 8.5, 21.641], [2.363, 5.743, 23.414], [5.862, 4.376, 21.939], [2.385, 1.887, 19.262], [2.314, 8.79, 17.981], [0.083, 3.166, 13.366], [5.86, 9.624, 21.94], [9.364, 4.374, 21.942], [7.64, 5.878, 19.332], [3.884, 4.392, 17.758], [9.303, 1.862, 19.493], [2.413, 2.877, 17.431], [10.054, 6.706, 15.567], [2.359, 2.932, 23.471], [6.623, 3.17, 12.9], [4.111, 3.258, 21.654], [7.393, 5.934, 14.714], [2.605, 2.011, 15.598], [5.671, 8.465, 17.998], [4.18, 1.77, 17.467], [9.36, 0.493, 23.408], [4.112, 8.507, 21.655], [0.61, 0.526, 21.456], [7.724, 4.579, 17.743], [0.814, 7.369, 18.085], [7.61, 5.786, 21.46], [9.229, 3.98, 15.938], [9.398, 8.532, 18.251], [9.361, 2.935, 23.468], [5.859, 5.745, 23.412], [3.645, 7.405, 18.513], [7.611, 1.789, 23.037], [0.557, 5.776, 19.322], [7.61, 8.507, 21.654], [2.359, 0.49, 23.407], [4.11, 1.785, 23.039], [9.499, 3.259, 17.949], [2.362, 9.859, 19.735], [9.336, 9.838, 19.821], [5.989, 7.016, 19.329], [8.706, 3.209, 13.992], [5.974, -0.095, 15.794], [5.825, 3.256, 17.582], [5.669, 7.645, 14.238], [2.033, 2.635, 13.463], [10.205, 0.486, 11.986], [7.762, 0.282, 16.047], [9.053, 9.361, 16.024], [7.976, 1.723, 11.293], [0.708, 4.432, 17.838], [8.545, 5.807, 16.076], [8.316, 1.168, 14.58], [0.42, 8.638, 15.132], [5.472, 7.576, 16.343], [7.882, 4.39, 11.045], [2.327, 9.337, 16.012], [8.04, 7.062, 17.522], [4.571, 10.278, 12.026], [4.121, 3.88, 13.34], [2.036, 0.456, 13.339], [4.202, 9.353, 14.022]]}, "notes_on_the_results": {"known_limit": "Where our DFT code holds a lanthanide's 4f shell in the core, it uses pslibrary's PAW files with an added f projector. That projector was set by agreement with VASP, so a repeat in VASP isn't wholly independent. "}, "run_times": ["melt and quench of 2 cells with the learned potential PET-MAD, 64 runs (166 atoms): 2,020 to 5,031 s each on 4 vCPUs (AMD EPYC, Intel Xeon).", "r²SCAN relaxation in our DFT code, 128 runs (166 atoms): 117 to 952 s each on 16 vCPUs (AMD EPYC, Intel Xeon).", "HSE06 single point in our DFT code, 4 runs (166 atoms): 514 to 1,185 s each on 16 vCPUs (AMD EPYC, Intel Xeon)."]}